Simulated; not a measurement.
{"formula": "AgAuGa2Te4", "space_group": "I-4", "property": "spin–orbit splittings at the band edges", "method": {"name": "r²SCAN with spin–orbit coupling", "program": "dft", "known_error": "In our tests on 11 semiconductors with no atom heavier than tellurium, r²SCAN's split-off energies were typically 5% under the measured ones (in Carrier and Wei, arXiv:cond-mat/0403409), while its gaps are usually too narrow, and its spin splittings have had only one test against measurement (Sakano et al., arXiv:1205.3005)."}, "notes": ["The bands, and so the gap, were made self-consistent with spin–orbit coupling, with no atom moved.", "Coordinates of k are in the reciprocal axes of the conventional cell.", "The remaining notes are on the crystal's structure and ground state.", "The ground state's two gaps alone don't show whether spin–orbit coupling has inverted the bands.", "r²SCAN+rVV10 puts Cu's and Ag's filled d levels too high, so such a compound's gap is typically 0.6 to 1.1 eV too narrow, and can close.", "With spin–orbit coupling a gap in r²SCAN+rVV10 is usually too narrow, unless the bands are inverted, so it needn't be nearer the real one than the gap without."], "caution": "Some of these results are doubtful; see the notes after them.", "values": {"r²SCAN_gap_without_the_coupling_eV": 0.3, "r²SCAN_gap_with_the_coupling_eV": 0.14, "valence_top_at": "near k = (0.01, 0, 0)", "conduction_bottom_at": "near k = (0.01, 0, 0)", "valence_spin_splitting_meV": 5, "valence_spin_splitting_coefficient_α_eV_Å": 0.42, "conduction_spin_splitting_meV": 8, "conduction_spin_splitting_coefficient_α_eV_Å": 1.0}, "structure": {"cell": {"a": 6.271, "c": 12.132}, "sites": [["Ag", "2a", 0, 0, 0], ["Au", "2c", 0, 0.5, 0.25], ["Ga", "2b", 0, 0, 0.5], ["Ga", "2d", 0, 0.5, 0.75], ["Te", "8g", 0.2358, 0.2479, 0.6259]], "relaxed_in": "r²SCAN+rVV10", "starting_structure": "a calculated one from the Open Quantum Materials Database"}, "ground_state": {"method": "r²SCAN+rVV10", "program": "dft", "energy_above_hull_meV_per_atom": 21, "magnetic_order": "none"}, "notes_on_the_results": {"notes": ["In so narrow a gap the coupling may have inverted the bands, which this calculation doesn't check.", "r²SCAN's gap with the coupling, 0.14 eV, is well under HSE06's with spin–orbit coupling, 0.54, which can make the spin splittings many times too large.", "Without the coupling, the valence edge at Γ has three levels within 164 meV. With it, the second pair of levels there lies 118 meV lower than the first, and the third 640 meV lower. The closest fit to one threefold level has a split-off energy of 567 meV. That doesn't count as a value, since the coupling may have carried them past the other edge.", "Without the coupling, the conduction edge isn't a threefold level that lies clear of the other bands, so it gets no split-off energy.", "Spins at the valence edge: the band's two branches lie 4.7 meV apart. The edge lies 0.005 Å⁻¹ from Γ, where time reversal makes them meet, and 1.0 meV higher than the band there. Near Γ they part by 2αk, with a linear coefficient α of 0.42 eV Å across [0 0 1] and next to nothing along it. The spins turn the opposite way to k as k goes round the point, in Dresselhaus's pattern. Their component along any one axis makes up at most 50% of their squared length, with each direction of k weighted by its splitting squared. Rashba's pattern makes up 0% of the spins' squared length, with the same weights.", "Spins at the conduction edge: the band's two branches lie 7.6 meV apart. The edge lies 0.004 Å⁻¹ from Γ, where time reversal makes them meet, and 1.9 meV lower than the band there. Near Γ they part by 2αk, with a linear coefficient α of 1.02 eV Å across [0 0 1] and next to nothing along it. The spins turn the opposite way to k as k goes round the point, in Dresselhaus's pattern. Their component along any one axis makes up at most 50% of their squared length, with each direction of k weighted by its splitting squared. Rashba's pattern makes up 0% of the spins' squared length, with the same weights."]}, "run_times": {"this_property": ["r²SCAN single point, 2 runs (8 atoms): 11 s (36 k-points) and 20 s (144 k-points) on 4 vCPUs (AMD EPYC).", "r²SCAN single point with band energies, 3 runs (8 atoms, 5×5×5 k-mesh): from 15 s (bands at 3 k-points) to 37 s (bands at 80 k-points) on 4 vCPUs (AMD EPYC), summing to 68 s.", "r²SCAN+SOC single point with band energies (8 atoms, 75 k-points, with a search for the band edges over many further k-points): 72 s on 16 vCPUs (AMD EPYC).", "Together these used 26 vCPU-minutes."]}}